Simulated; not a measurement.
{"formula": "VWCoIr", "space_group": "Pmmm", "property": "altermagnetism and spin splitting", "method": {"name": "r²SCAN", "program": "dft", "known_error": "Its classing of a given order agreed with a second analysis for all 137 antiferromagnets in our tests, so it is as sure as the calculated order and structure."}, "notes": ["The values leave out spin–orbit coupling.", "The remaining notes are on the crystal's structure and ground state.", "r²SCAN puts the magnetic metals Cr, Fe and Co too low in energy beside many of their compounds, so one that has been made can seem unstable, most of all where that element is among its competing phases.", "r²SCAN can give a metal moments that are too large, or that the real one lacks, and can choose the wrong order."], "structure": {"cell": {"a": 3.716, "b": 3.739, "c": 3.844}, "sites": [["V", "1a", 0, 0, 0], ["W", "1d", 0.5, 0, 0.5], ["Co", "1g", 0, 0.5, 0.5], ["Ir", "1f", 0.5, 0.5, 0]], "relaxed_in": "r²SCAN", "starting_structure": "a calculated one from the Alexandria database"}, "values": {"is_altermagnet": false, "largest_spin_moment_within_a_sphere_μB": 1.0}, "ground_state": {"method": "r²SCAN", "program": "dft", "energy_above_hull_meV_per_atom": 117, "magnetic_order": "antiferromagnetic"}, "notes_on_the_results": {"notes": ["In the calculated order, spins are parallel out to 3.72 Å, and opposed in all of the Co–Co pairs at 3.74 Å and in none at 3.84 Å. The real crystal's pattern can be another.", "It isn't an altermagnet, since a translation takes one spin's atoms to the other's, which makes the two spins' bands the same at every k-point. None of the orders that were searched is one."]}}